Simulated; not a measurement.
{"formula": "Ir4SnSi3", "space_group": "Pm", "property": "optical response and colour of a metal", "method": {"name": "r²SCAN", "program": "dft", "known_error": "In our tests on 21 metals, its reflectance near 633 nm missed the measured one by 4 percentage points in the median, but by 19 to 28 in copper, TiN and AuAl₂, and in an earlier test by 38 in VN."}, "notes": ["The spectrum is that of independent particles, without local fields or spin–orbit coupling. The free electrons' damping isn't calculated, but taken as 0.1 eV. The transitions between bands are smeared by 0.1 eV, and their lifetimes, which would smooth peaks and dips, are left out.", "A reflectance is a flat surface's at normal incidence, and the colour is that of its mirror reflection in daylight. They and ε are means over polarisations. The film is free-standing and has that mean ε, and the sunlight is AM1.5G. The sphere is far smaller than the wavelength, and a value for a range is a mean over photon energy. The dip is the lowest clear local minimum from 390 to 750 nm, and its place is only rough.", "The lowest plasmon is taken as the first energy at which ε₁ rises through zero with an ε₂ under 2, or under 5 if that zero is sharp. The strongest peak of energy loss can lie far higher. Over 8 eV ε₁ often grazes zero, so the plasmon can be many eV wide, and another zero could have counted. Its energy hasn't been tested against measurement."], "values": {"unscreened_plasma_energy_of_free_electrons_eV": 4.38, "least_unscreened_plasma_energy_over_polarisations_eV": 2.41, "polarisation_of_plasmon_and_onset": "in the direction in which the crystal conducts best", "lowest_plasmon_eV": 21.29, "interband_onset_eV": null, "reflectance_percent": {"450 nm": 45, "550 nm": 42, "633 nm": 40, "650 nm": 40}, "permittivity_at_633_nm": {"ε1": 11, "ε2": 12}, "dip_in_reflectance": {"wavelength_nm": 720, "reflectance_percent": 37}, "interband_ε2": {"0.5 eV": 33, "0.75 eV": 18, "1 eV": 11, "1.25 eV": 10, "1.5 eV": 8.6, "2 eV": 13, "3 eV": 16, "5 eV": 11}, "colour_CIELAB": {"L*": 71, "a*": 0, "b*": -2, "C*": 2}, "sunlight_absorbed_by_an_opaque_piece_percent": 52, "daylight_through_a_10_nm_film_percent": 31, "width_of_hyperbolic_range_eV": 0.23, "absorption_of_a_small_sphere_in_water_um2_per_um3": {"400 to 700 nm": 10, "700 to 1350 nm": 7.4}, "mean_interband_ε2_from_800_to_2500_nm": 14}, "structure": {"cell": {"a": 5.588, "b": 3.486, "c": 6.389, "beta": 90.96}, "sites": [["Ir", "1a", 0, 0, 0], ["Ir", "1a", 0.4911, 0, 0.0574], ["Ir", "1b", 0.0234, 0.5, 0.5506], ["Ir", "1b", 0.4975, 0.5, 0.4314], ["Sn", "1a", 0.6895, 0, 0.6869], ["Si", "1a", 0.1917, 0, 0.3397], ["Si", "1b", 0.2979, 0.5, 0.8519], ["Si", "1b", 0.8201, 0.5, 0.1938]], "relaxed_in": "r²SCAN", "starting_structure": "a calculated one from the Open Quantum Materials Database"}, "ground_state": {"method": "r²SCAN", "program": "dft", "energy_above_hull_meV_per_atom": 105, "magnetic_order": "none"}, "notes_on_the_results": {"notes": ["The free electrons' plasma energy is 4.38 eV (6.2 along b, 3.6 at 3° from c and 2.4 nearly perpendicular to the bc plane). The plasmon is given for light polarised in the direction in which the crystal conducts best. That polarisation's ε₁ first rises through zero at 1.64 eV, but with an ε₂ of 6.8 that is too damped to count as a plasmon. The lowest zero that is sharp, or has little loss, is the plasmon at 21.29 eV.", "Up to 8 eV, the mean ε₂ of the transitions between bands has a local peak of 16 at 2.9 eV. For light polarised in the direction in which the crystal conducts best, the ε₂ of the transitions between bands is already over 1 at 0.3 eV, the lowest energy that is looked at, so no onset is given. A clear window, in which it stays under 1 just above the plasmon, is looked for only where the plasmon lies under 5 eV.", "At 633 nm, depending on the polarisation, the reflectance runs from 37 to 46%, a contrast of 9 points.", "Between 0.5 and 5 eV, a small sphere of it in water absorbs with its most prominent peak at 1.56 eV, where its cross-section for each volume is 11 μm² per μm³ and ε is −2.7 + 7.0i for the polarisation that absorbs most. By 5 eV that cross-section has risen further, to 37. The sphere's plasmon needs ε₁ near −3.5 and a small ε₂.", "From 1.16 eV to 1.39 eV the crystal is hyperbolic: ε₁ is negative for one polarisation and positive for another, and in both larger in size than ε₂. The loss matters least at 1.28 eV, where ε is −13 + 9.5i along b and 10 + 7.8i at 32° from a. Its lower end is set by the positive ε₁, and just beyond it ε is 8.1 + 8.1i at 24° from a. Its upper end is set by the negative ε₁, and just beyond it ε is −8.0 + 8.2i along b."]}, "run_times": {"this_property": ["r²SCAN single point with independent-particle optics (8 atoms, 450 k-points, 225-point k-mesh for the optics, 108 bands, k·p interpolation between the k-points): 2.0 min on 4 vCPUs (Intel Xeon)."]}}